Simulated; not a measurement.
{"formula": "PtS2", "space_group": "R-3m", "property": "large polarons", "method": {"name": "r²SCAN+rVV10, by Fröhlich's model and Feynman's solution of it, from the band masses, the Born charges and the vibrations at Γ, with the response to a field in r²SCAN", "program": "dft", "known_error": "In our tests on six simple semiconductors and halides, the electrons' coupling lay within 20% of the value that follows from measurements in five (listed by Devreese, arXiv:cond-mat/0004497) and was half of it in CuCl (whose measured phonon we took from memory), and holes, edges of d or f bands and compounds of Pb, Bi or Po weren't tested."}, "notes": ["Spin–orbit coupling is left out. Where an edge is made of the levels of Pt, other than s levels, it can change that carrier's mass severalfold, and the other values change with the mass.", "Masses are in electron masses, at the polar phonons' energy from each band edge, and α is the Fröhlich coupling. The model leaves out short-range forces, which can trap a carrier whatever its α.", "Here k is in the reciprocal vectors of the cell that is given.", "The remaining notes are on the crystal's structure and ground state.", "The gap in r²SCAN+rVV10 is typically 20 to 30% too narrow, by our tests."], "caution": "Some of these results are doubtful; see the notes after them.", "values": {"electron_frohlich_coupling": 0.089, "electron_polaron_binding_meV": 3.6, "electron_polaron_mass_m_e": 0.43, "hole_frohlich_coupling": 0.158, "hole_polaron_binding_meV": 6.5, "hole_polaron_mass_m_e": 1.5, "mean_longitudinal_polar_phonon_meV": 41}, "structure": {"cell": {"a": 3.523, "c": 18.561}, "sites": [["Pt", "3a", 0, 0, 0], ["S", "6c", 0, 0, 0.4005]], "relaxed_in": "r²SCAN+rVV10", "starting_structure": "a calculated one from the Alexandria database"}, "ground_state": {"method": "r²SCAN+rVV10", "program": "dft", "energy_above_hull_meV_per_atom": 38, "magnetic_order": "none"}, "notes_on_the_results": {"notes": ["ε∞ is 9.45 and ε₀ is 10.2, and 1/ε∞ − 1/ε₀, as a mean over directions, is 0.00741. The longitudinal polar modes that screen most lie at about 41 meV.", "Electrons, at a point near k = (0, 0.25, 0.98): the conductivity mass is 0.42, and α uses ⟨√m⟩² = 0.44. Summed over the polar modes, α is 0.09, and with a mean phonon of 41 meV the length √(ħ/2mω) is 14.6 Å. The polaron is bound by 3.6 meV, and its mass is 0.43.", "Holes, at a point near k = (0.12, 0.14, 0.13): the conductivity mass is 1.4, and α uses ⟨√m⟩² = 1.4. Summed over the polar modes, α is 0.16, and with a mean phonon of 41 meV the length √(ħ/2mω) is 8.2 Å. The polaron is bound by 6.5 meV, and its mass is 1.5. With the band's anisotropy, the coupling adds to the polaron's mass, to first order, as α = 0.19 would in a round band. By direction and band, the masses run from about 0.60 to 4.5 or more, so one mass stands for them only roughly. At 0.50 Å⁻¹ from this edge the band is still within 0.05 eV of it, where even the heaviest fitted mass would put it 0.21 eV away. So the band is flatter along that way than the model takes it to be, or has another valley there, and these carriers' values are rough.", "Each band within 0.12 eV of an edge is calculated out to 0.4 Å⁻¹ from it, and interpolated smoothly between the calculated directions. The conductivity mass is from the carriers' mean squared speed in those bands, by Boltzmann's weights. Their kT is set to two fifths of the phonons' energy, so that a parabolic band's current would be carried at that energy.", "For the coupling and the range of masses, a band is taken as a parabola in each direction, which understates α and the polaron's mass where it flattens further out. Where it doesn't reach the phonons' energy, the parabola is fitted where it comes nearest to that, and is rough. In the coupling, a split-off band counts by its Boltzmann factor at 300 K, or is left out if it's over 0.04 eV away and flat in some direction. A polaron's mass is the conductivity mass times the factor that Feynman's whole solution gives for the ellipsoid that best fits its band.", "With so narrow a calculated gap, ε∞ and a light band's mass can be far off, and the polarons' values with them.", "The remaining notes are on the crystal's structure and ground state.", "The crystal lies 38 meV per atom above another structure of this formula, a measured one (COD 1541044) in space group P-3m1."]}, "run_times": {"this_property": ["r²SCAN+rVV10 finite-difference Γ-point phonons with their ground state (3 atoms, 256 k-points): 20 s on 4 vCPUs (AMD EPYC).", "r²SCAN DFPT permittivity and Born charges with their ground state (3 atoms, 256 k-points, further k-points of its own for the field's response): 28 s on 4 vCPUs (AMD EPYC).", "r²SCAN+rVV10 single point with band energies, 11 runs (3 atoms, 196 k-points): from 3 s to 11 s (both of those: bands at 15 k-points) on 4 vCPUs, summing to 75 s.", "Together these used 8.2 vCPU-minutes."]}}